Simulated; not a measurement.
{"formula": "ZrMoP", "space_group": "P-62m", "property": "thermal expansion", "method": {"name": "the quasi-harmonic approximation to first order (Grüneisen's relation), by finite displacements in r²SCAN", "program": "The DFT code for the forces and stresses, with our own scripts for the phonons and their sums", "known_error": "In our test of r²SCAN on 24 metals, mostly elements, the mean coefficient near 300 K was typically 10% from the measured one, and nine in ten were within 27%, while along an axis r²SCAN and PBEsol differed by up to 7 × 10⁻⁶/K in seven metals, and by 17 in a layered one."}, "notes": ["The phonons are frozen waves at 2 special wavevectors, in supercells of up to 54 atoms, with the crystal pulled and pushed by up to 0.8%.", "The modes and the stiffness are kept as at 0 K, so above 300 K a real crystal's coefficient usually rises further than these do.", "The full quasi-harmonic approximation, which lets the crystal soften as it swells and here, as a simplification, takes each frequency as a straight line in the strain, is no surer than the first order.", "In our test, a finer set of wavevectors typically moved the Grüneisen parameter of a group of modes by under 0.1, but by up to 0.4, and its mean frequency by up to 6%.", "The listed modes are at the volume of 0 K, and their Grüneisen parameters are for pressure from all sides. A single mode's is less sure than a group's, above all at a low frequency.", "In a metal the axes are much less sure than their mean.", "Left out are defects, melting and other changes of phase, and any anharmonicity beyond the modes' shift with strain.", "A mean coefficient is over the directions, and at one temperature unless a range is named. The bulk moduli are Reuss's bound. Those at 0 and 300 K are the static lattice's at those temperatures' volumes, so they have only the softening that comes from swelling. The modes are grouped by frequency, and their Grüneisen parameters are weighted by heat capacity. Those, the thermal pressures and any compliances are at the volume of 0 K with zero-point motion, and the mean coefficient is the thermal pressure over three times the modulus there.", "Wavevectors q are in the reciprocal axes of the conventional cell."], "values": {"mean_linear_expansion_at_300_K_1e-6_per_K": 6.8, "expansion_by_axis_at_300_K_1e-6_per_K": {"a": 5.0, "b": 5.0, "c": 10.4}, "thermal_pressure_by_axis_at_300_K_MPa_per_K": {"a": 3.8, "b": 3.8, "c": 4.8}, "compliances_at_0_K_per_TPa": {"S11 + S12": 2.49, "S13": -0.91, "S33": 3.59}, "mean_linear_expansion_by_temperature_1e-6_per_K": {"100 K": 3.5, "200 K": 6.0, "300 K": 6.8, "400 K": 7.2, "500 K": 7.4, "700 K": 7.5, "1000 K": 7.7, "1300 K": 7.7}, "mean_linear_expansion_from_300_to_1000_K_1e-6_per_K": 7.4, "fully_quasi_harmonic_expansion_at_300_K_1e-6_per_K": 7.1, "mean_gruneisen_parameter_at_300_K": 1.78, "mean_frequency_by_third_of_the_modes_cm-1": {"lowest": 146, "middle": 210, "highest": 347}, "gruneisen_parameter_by_third_of_the_modes": {"lowest": 1.8, "middle": 1.8, "highest": 1.8}, "part_of_mean_expansion_by_third_of_the_modes_1e-6_per_K": {"lowest": 2.5, "middle": 2.3, "highest": 2.0}, "thermal_pressure_at_300_K_MPa_per_K": 4.1, "zero_point_swelling_percent_of_volume": 0.38, "volume_at_300_K_Å3_per_atom": 16.08, "density_at_300_K_g_per_cm3": 7.51, "static_bulk_modulus_GPa": 205, "bulk_modulus_at_0_K_GPa": 202, "bulk_modulus_at_300_K_GPa": 200, "heat_capacity_at_constant_pressure_at_300_K_J_per_K_mol_atoms": 22.7, "specific_heat_at_300_K_J_per_g_K": 0.313, "electrons_part_of_heat_capacity_J_per_K_mol_atoms": 0.3, "calculated_wavevectors": [{"at": "q = (0, 0, 1/6)", "percent_of_zone": 66.7, "modes_as_cm-1_and_gruneisen_parameter": [[68, 1.6], [68, 1.6], [102, 1.5], [147, 1.9], [147, 1.9], [175, 2.01], [175, 2.01], [175, 1.74], [175, 1.64], [181, 1.91], [181, 1.91], [187, 1.72], [190, 1.99], [207, 2.12], [207, 2.12], [225, 1.39], [225, 1.39], [260, 1.7], [308, 1.49], [320, 1.55], [327, 2.08], [327, 2.08], [338, 2.0], [338, 2.0], [379, 1.51], [379, 1.51], [399, 1.81]]}, {"at": "A", "percent_of_zone": 33.3, "modes_as_cm-1_and_gruneisen_parameter": [[140, 1.5], [152, 1.9], [152, 1.9], [156, 2.2], [156, 2.2], [175, 1.93], [182, 2.06], [182, 2.06], [190, 1.77], [190, 1.77], [191, 1.65], [191, 1.65], [198, 1.8], [199, 1.9], [221, 1.36], [247, 1.49], [247, 1.49], [260, 1.58], [315, 2.07], [315, 2.07], [338, 2.05], [338, 2.05], [348, 1.49], [349, 1.28], [356, 1.72], [356, 1.72], [426, 1.71]]}]}, "structure": {"cell": {"a": 6.938, "c": 3.445}, "sites": [["Zr", "3f", 0.4034, 0, 0], ["Mo", "3g", 0.7485, 0, 0.5], ["P", "1a", 0, 0, 0], ["P", "2d", "1/3", "2/3", 0.5]], "relaxed_in": "r²SCAN", "starting_structure": "a calculated one from the Materials Project"}, "ground_state": {"method": "r²SCAN", "program": "dft", "energy_above_hull_meV_per_atom": 0, "magnetic_order": "none"}, "notes_on_the_results": {"notes": ["The wavevectors were chosen by the learned potentials PET-OMAD and PET-MAD, which give 7.6 and 6.2 × 10⁻⁶/K for the mean coefficient at 300 K, on structures that the potentials relaxed and DFT didn't. In our tests such a set typically missed a denser one's mean coefficient by 1%, and one time in ten by 4%, and an axis by three times as much.", "No mode at these wavevectors has a negative Grüneisen parameter.", "In DFT the crystal has no imaginary mode at the wavevectors that were calculated for these numbers, near the volume that zero-point motion gives it. The electrons are smeared by 0.25 eV, which can hide an instability that comes from states near the Fermi level. The crystal is stable throughout the zone in the learned potentials PET-OMAD, PET-MAD and PET-OMat, on structures that the potentials relaxed and DFT didn't.", "A separate calculation of its harmonic spectrum, by frozen waves, found no imaginary mode at its own wavevectors."]}, "run_times": {"this_property": ["The learned potential PET-OMAD, relaxation, and quasi-harmonic phonons in supercells (9-atom unit cell): 2.6 min on 4 vCPUs (AMD EPYC).", "The learned potential PET-MAD, relaxation, and quasi-harmonic phonons in supercells (9-atom unit cell): 3.0 min on 4 vCPUs (AMD EPYC).", "The learned potential PET-OMat, relaxation, and quasi-harmonic phonons in supercells (9-atom unit cell): 2.5 min on 4 vCPUs (AMD EPYC).", "r²SCAN single point, 14 runs (9 atoms, 637 k-points): 21 to 29 s each on 4 vCPUs (AMD EPYC), summing to 5.8 min.", "r²SCAN single point, 24 runs: from 15 s (18 atoms, 120 k-points) to 83 s (54 atoms, 40 k-points) on 16 vCPUs (AMD EPYC), summing to 17 min.", "Together these used 5.4 vCPU-hours."]}}